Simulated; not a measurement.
{"formula": "NiMn2Ti3(PO4)6", "space_group": "R3", "property": "refractive index and optical absorption", "method": {"name": "r²SCAN+U by independent particles, moved to HSE06's gap, without excitons, local fields, phonons or spin–orbit coupling", "program": "dft", "known_error": "We have no test on magnets, and in our tests on 54 other crystals with direct gaps over 1.2 eV, it missed the refractive index measured below the gap by 3% on average."}, "notes": ["In a magnet one shift for all transitions is crude, and those within an ion's own shell, which colour many such crystals, are missing.", "The onsets share the error of HSE06's gap. In our tests on 44 magnetic insulators of 3d metals, HSE06 missed the measured gap, mostly an edge of absorption, by 0.7 eV on average, and was usually too wide.", "Coordinates of k are in the reciprocal axes of the conventional cell.", "The remaining notes are on the crystal's structure and ground state.", "In our tests on oxides, the gap in r²SCAN with a U missed measured ones by 0.5 eV on average, and was about as often too wide as too narrow.", "r²SCAN+U can choose the wrong magnetic order, or give one to a crystal that really has none."], "caution": "The crystal's structure or ground state is in some doubt; see the notes after the results.", "values": {"refractive_index_at_long_wavelengths": 1.82, "electronic_permittivity": 3.29, "refractive_index_at_589_nm": 1.86, "refractive_index_at_589_nm_by_polarisation": {"across c": 1.85, "along c": 1.88}, "birefringence_at_long_wavelengths": 0.027, "birefringence_at_589_nm": 0.028, "abbe_number": 23, "onset_of_direct_absorption_at_1_per_μm_eV": 3.74, "onset_above_band_gap_eV": 0.17, "onset_of_direct_absorption_at_10_per_μm_eV": 4.35, "direct_absorption_at_589_nm_per_μm": 0, "efficiency_of_an_ideal_solar_cell_0.5_μm_thick_by_direct_absorption_percent": 0.5}, "structure": {"cell": {"a": 8.566, "c": 20.934}, "sites": [["Ni", "3a", 0, 0, 0.0019], ["Mn", "3a", 0, 0, 0.1403], ["Mn", "3a", 0, 0, 0.6426], ["Ti", "3a", 0, 0, 0.2872], ["Ti", "3a", 0, 0, 0.4977], ["Ti", "3a", 0, 0, 0.7906], ["P", "9b", 0.0003, 0.2932, 0.8961], ["P", "9b", 0.0028, 0.7085, 0.3935], ["O", "9b", -0.0006, 0.1879, 0.8355], ["O", "9b", 0.0035, 0.8117, 0.3331], ["O", "9b", 0.0224, 0.8256, 0.4518], ["O", "9b", 0.0048, 0.1771, 0.5616], ["O", "9b", 0.0292, 0.8339, 0.069], ["O", "9b", 0.1362, 0.4587, 0.6231], ["O", "9b", 0.1736, 0.4804, 0.8888], ["O", "9b", 0.1709, 0.6868, 0.3884]], "relaxed_in": "r²SCAN+U (U = 2.4 eV on Ni, 1.7 eV on Mn and 1.4 eV on Ti)", "starting_structure": "a calculated one from the Materials Project"}, "ground_state": {"method": "r²SCAN+U", "program": "dft", "energy_above_hull_meV_per_atom": 12, "magnetic_order": "ferromagnetic", "kind_of_order_is_decided_in_this_method": false}, "notes_on_the_results": {"notes": ["Every transition is moved up by 1.05 eV, which makes the least direct gap 3.59 eV, as in HSE06. That is also its band gap, to within 0.02 eV.", "The transition across r²SCAN+U's least direct gap, at a point near k = (0, 0, 0.23), is weak: its Kane energy 2|p|²/m is 0.01 eV, as a mean over polarisations (0.02 across c and 0.00 along c). The first transition at that point whose mean Kane energy is 1 eV or more lies 0.87 eV higher.", "The polarisations' onsets lie close together: their spread, from where one reaches 1 per μm to where all do, is 0.03 eV.", "Up to 11 eV, the mean ε₂, smoothed by 0.1 eV, has peaks of 2.5 at 5.4 eV and 1.9 at 8.4 eV.", "The remaining notes are on the crystal's structure and ground state.", "The magnetic order is undecided, since the lowest states are too close to rank with confidence."]}, "run_times": {"this_property": ["HSE06 single point with band energies (36 atoms, 16 k-points, bands at 4 k-points, spin-polarised): 2.4 min on 16 vCPUs (AMD EPYC).", "r²SCAN+U single point with independent-particle optics, 2 runs (36 atoms, 98 k-points, spin-polarised): 2.0 min (1 k-point for the optics, 84 empty bands) and 22 min (129 empty bands, k·p interpolation between the k-points) on 16 vCPUs (AMD EPYC).", "Together these used 7.0 vCPU-hours."]}}